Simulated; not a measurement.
{"formula": "LiGdO2", "space_group": "Pnma", "property": "a calculation that gave no result", "of": {"calculation": "magnetocrystalline anisotropy", "settings": {"functional": "r2SCAN", "self-consistent": true}}, "method": {"name": "magnetocrystalline anisotropy, for the crystal as relaxed in r²SCAN", "program": "dft"}, "notes": ["The remaining notes are on the crystal's structure and ground state.", "The gap in r²SCAN is typically 20 to 30% too narrow, by our tests.", "r²SCAN can choose the wrong magnetic order, or give one to a crystal that really has none."], "structure": {"cell": {"a": 11.358, "b": 3.429, "c": 5.306}, "sites": [["Li", "4c", 0.0646, 0.25, 0.096], ["Gd", "4c", 0.3595, 0.25, 0.045], ["O", "4c", 0.0269, 0.25, 0.7448], ["O", "4c", 0.2019, 0.25, 0.2994]], "relaxed_in": "r²SCAN", "starting_structure": "a calculated one from the Materials Project"}, "ground_state": {"method": "r²SCAN", "program": "dft", "energy_above_hull_meV_per_atom": 0, "magnetic_order": "antiferromagnetic"}, "notes_on_the_results": {"notes": ["The anisotropy is not settled, since the spins' response to spin–orbit coupling comes out unstable. An unstable response may be the method's fault, or the calculated collinear order may be no minimum."]}, "run_times": {"this_calculation": ["r²SCAN single point with force-theorem magnetic anisotropy, stopped by an error, 3 runs (16 atoms, 64 k-points, spin-polarised): 36 to 56 s each on 16 vCPUs (AMD EPYC), summing to 2.2 min."]}}